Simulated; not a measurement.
{"formula": "La8As3NTe4", "space_group": "R-3m", "property": "orbital make-up of the electronic states", "method": {"name": "r²SCAN+rVV10, with Löwdin's projections of the states", "program": "our DFT code", "known_error": "In our tests on 61 crystals, our DFT code and VASP agreed within 0.05 eV on a centre and 1 point on a share nine times in ten, but another choice of orbitals often changes a share by 10 to 60% of itself, and typically moves a centre by 0.1 eV, or by 0.3 for an early metal's d and 0.7 for a metal's p."}, "notes": ["Our DFT code projects the states on free atoms' orbitals, made orthogonal by Löwdin's method, and our own script averages over energy, so counts and shares are approximate.", "A shell's centre is the mean energy of the middle 80% of its filled states, over all its element's atoms, and its marks are the means around their 10% and 90% points. Its count includes its share of the bonds, so a formally empty shell has one too.", "What a shell has below the lowest energy that is counted, as in the 2s bands of N, O and F, is left out, so its count can be short.", "Energies are from the Fermi level, and states are counted down to −12 eV, or −17 for As 4s and Te 5s. A shell may have gaps between its marks, so its centre is a mean and needn't be a level. Weight in a distant band can pull a mark far out, and the centre too.", "Densities of states are of both spins, and are converged to about 5%, except beside narrow peaks and in dips. Those at the Fermi level are averaged over about 0.1 eV, so beside a steep edge they take in its tail.", "The rest of the states lies in shells that aren't named, such as most elements' outer s, or in no orbital, as between the atoms. Most metals' empty p shells aren't projected on, so their neighbours' counts and shares take in part of that weight.", "The d shell of La is wide enough to take in part of the neighbours' states, so its weight in the filled states and at the Fermi level can be too high.", "The f shell of La is empty in the free atom, so its count is mixed in from other states, and its weight in the filled states and at the Fermi level depends much on the projection.", "These states are calculated without spin–orbit coupling, which would split Te 5p."], "structure": {"cell": {"a": 8.657, "c": 22.177}, "sites": [["La", "6c", 0, 0, 0.2414], ["La", "18h", 0.1552, 0.8448, 0.5697], ["As", "9d", 0.5, 0, 0.5], ["N", "3b", 0, 0, 0.5], ["Te", "3a", 0, 0, 0], ["Te", "9e", 0.5, 0, 0]], "relaxed_in": "r²SCAN+rVV10", "starting_structure": "a calculated one from the Alexandria database"}, "values": {"filled_shells": {"La 5d": {"electrons_per_atom": 2.0, "centre_eV": -2.77, "lower_mark_eV": -7.7, "upper_mark_eV": -0.3}, "La 4f": {"electrons_per_atom": 0.2, "centre_eV": -2.22, "lower_mark_eV": -4.8, "upper_mark_eV": -0.2}, "As 4s": {"electrons_per_atom": 1.4, "centre_eV": -10.52, "lower_mark_eV": -10.6, "upper_mark_eV": -10.4}, "As 4p": {"electrons_per_atom": 3.7, "centre_eV": -2.56, "lower_mark_eV": -3.6, "upper_mark_eV": -2.1}, "N 2p": {"electrons_per_atom": 4.0, "centre_eV": -2.7, "lower_mark_eV": -3.3, "upper_mark_eV": -2.3}, "Te 5s": {"electrons_per_atom": 1.6, "centre_eV": -11.73, "lower_mark_eV": -12.0, "upper_mark_eV": -11.2}, "Te 5p": {"electrons_per_atom": 4.4, "centre_eV": -3.43, "lower_mark_eV": -4.4, "upper_mark_eV": -2.2}}, "states_at_the_fermi_level_per_eV_per_atom": 0.41, "mean_states_per_eV_per_atom_in_ranges_from_the_fermi_level": {"−1.5 to 0 eV": 0.17, "−0.3 to 0 eV": 0.41, "0 to 0.3 eV": 0.41, "0 to 1.5 eV": 0.78}, "shares_at_the_fermi_level_percent": {"La 5d": 78, "La 4f": 10, "Te 5p": 4, "As 4p": 3, "N 2p": 1, "the rest": 4}, "states_at_the_fermi_level_per_eV_per_atom_of_its_element": {"La 5d": 0.64, "La 4f": 0.084, "As 4s": 0.002, "As 4p": 0.06, "N 2p": 0.035, "Te 5s": 0.002, "Te 5p": 0.068}}, "ground_state": {"method": "r²SCAN+rVV10", "program": "our DFT code", "energy_above_hull_meV_per_atom": 76, "magnetic_order": "none"}, "notes_on_the_results": {"notes": ["Within 1.5 eV of the Fermi level the density of states, per eV and atom and averaged over about 0.1 eV, is highest (1.72) at the upper end of that range. Unaveraged, it is under 0.002, as in a gap or a very light band, from about −1.52 to −1.07 eV."]}, "run_times": {"this_property": ["Our DFT code, r²SCAN+rVV10 single point with density of states (16 atoms, 5×5×5 k-mesh, 10×10×10 k-mesh for the density of states): 1.7 min on 16 vCPUs (Intel Xeon)."]}}